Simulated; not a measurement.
{"formula": "In2SiS3", "space_group": "P-1", "property": "electronic permittivity and Born charges", "method": {"name": "HSE06 perturbation theory, with the ions held, on the structure from r²SCAN+rVV10", "program": "dft", "known_error": "In our tests of HSE06 on 19 crystals without moments, the electronic permittivity was typically 2% from the measured one, and at worst 35% too low."}, "notes": ["The indices and the reflectance, at normal incidence, hold well below the gap and above the vibrations, and the polarisability is by Clausius and Mossotti's relation. A single permittivity is a mean over directions, and the single index and the reflectance follow from the mean electronic permittivity. The principal indices are listed lowest first, and the birefringence is their spread.", "Tensors have x along a and y in the plane of a and b, and a Born tensor is that of the atom at its site's listed position, with a row for each direction of the field. An element's sites are numbered in the structure's order.", "The structure's stability wasn't tested in HSE06.", "The remaining notes are on the crystal's structure and ground state.", "The gap in r²SCAN+rVV10 is typically 20 to 30% too narrow, by our tests."], "caution": "Some of these results are doubtful; see the notes after them.", "structure": {"cell": {"a": 6.272, "b": 6.607, "c": 8.201, "alpha": 113.68, "beta": 93.75, "gamma": 101.52}, "sites": [["In", "2i", -0.0137, 0.1159, 0.3459], ["In", "2i", 0.2857, 0.738, 0.097], ["Si", "2i", 0.4506, 0.5716, 0.6821], ["S", "2i", 0.1219, 0.517, 0.724], ["S", "2i", 0.3246, 0.2708, 0.0784], ["S", "2i", 0.4984, 0.7499, 0.5097]], "relaxed_in": "r²SCAN+rVV10", "starting_structure": "a calculated one from the Alexandria database"}, "values": {"electronic_permittivity": 7.63, "refractive_index": 2.76, "principal_refractive_indices": [2.567, 2.752, 2.955], "birefringence": 0.388, "reflectance_below_the_gap": 0.219, "electronic_polarisability_Å3_per_formula_unit": 24.7, "electronic_permittivity_tensor": [[7.21, -0.55, -0.76], [-0.55, 7.52, 0.15], [-0.76, 0.15, 8.16]], "born_charges_e": [{"site": "In1", "mean": 2.29, "tensor": [[2.22, -0.66, -0.03], [-0.43, 2.59, 0.34], [0, 0.27, 2.06]]}, {"site": "In2", "mean": 2.18, "tensor": [[1.72, -0.06, -0.48], [-0.07, 2.07, -0.08], [-0.49, -0.29, 2.76]]}, {"site": "Si", "mean": 2.42, "tensor": [[2.64, 0.47, -0.38], [-0.06, 1.32, -0.21], [-0.2, 0, 3.29]]}, {"site": "S1", "mean": -2.58, "tensor": [[-2.43, 0.33, 0.02], [0.41, -2.16, -0.32], [-0.05, -0.12, -3.17]]}, {"site": "S2", "mean": -2.55, "tensor": [[-2.48, 0, 0.29], [0.15, -2.41, 0.23], [0.2, 0.19, -2.77]]}, {"site": "S3", "mean": -1.75, "tensor": [[-1.67, -0.07, 0.57], [-0.01, -1.4, 0.04], [0.54, -0.06, -2.18]]}]}, "ground_state": {"method": "r²SCAN+rVV10", "program": "dft", "energy_above_hull_meV_per_atom": 90, "magnetic_order": "none"}, "notes_on_the_results": {"notes": ["Light that passes straight through the layers has indices of 2.635 and 2.845, which differ by 0.210.", "Where the gap without exact exchange is narrow or closed, as it is here, HSE06's electronic permittivity can be far off.", "The remaining notes are on the crystal's structure and ground state.", "Another structure of this formula, one built by analogy with a form of Tl₂SiS₃, in space group P-1 too but with its atoms arranged differently, lies 6 meV per atom below the crystal."]}, "run_times": {"this_property": ["HSE06 single point (12 atoms, 18 k-points): 15 s on 16 vCPUs (Intel Xeon).", "HSE06 DFPT permittivity and Born charges with their ground state (12 atoms, 18 k-points, further k-points of its own for the field's response): 4.4 min on 16 vCPUs (AMD EPYC).", "Together these used 74 vCPU-minutes."]}}